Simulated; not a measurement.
{"formula": "Sc4TaCo5", "space_group": "P4/mmm", "property": "magnetocrystalline anisotropy and orbital moments", "method": {"name": "r²SCAN with spin–orbit coupling, in the projected form, by second variation, summed by tetrahedra", "program": "dft", "known_error": "On 20 ferromagnetic metals in our tests, given their measured structures and orders, it had the measured easy direction for 16 and the anisotropy constant within a factor of two for 10, but another order can reverse its sign. r²SCAN has no unique form for spins that can tilt. On 60 random magnets with small cells, in the DFT code but with smearing, older PAW data and coarser k-meshes, the spin–orbit part in its multicollinear form, which we trust less, differed from the projected form's by a median of 21%, and had the other sign for 6. In the projected form, second variation came within 10% of self-consistent runs for 56 of the 58 of those that had both."}, "notes": ["The anisotropy is for 0 K, and includes the dipolar energy. We haven't tested the orbital moments against measurements.", "The remaining notes are on the crystal's structure and ground state.", "r²SCAN puts the magnetic metals Cr, Fe and Co too low in energy beside many of their compounds, so one that has been made can seem unstable, most of all where that element is among its competing phases.", "r²SCAN can give a metal moments that are too large, or that the real one lacks, and can choose the wrong order."], "caution": "Some of these results are doubtful; see the notes after them.", "values": {"anisotropy_constant_MJ_per_m3": -0.15, "anisotropy_energy_meV_per_magnetic_atom": -0.03, "easy_plane_at_right_angles_to": "c", "direction_is_clear_of_the_k_point_error": true, "orbital_moments_μB": {"spins along c": {"Sc1": -0.005, "Sc2": -0.01, "Co1": 0.04, "Co2": 0.065, "Co3": 0.04}, "spins along a": {"Sc1": -0.009, "Sc2": -0.01, "Co1": 0.039, "Co2": 0.06, "Co3": 0.042}}}, "structure": {"cell": {"a": 3.119, "c": 15.793}, "sites": [["Sc", "2g", 0, 0, 0.2017], ["Sc", "2g", 0, 0, 0.4004], ["Ta", "1a", 0, 0, 0], ["Co", "1d", 0.5, 0.5, 0.5], ["Co", "2h", 0.5, 0.5, 0.0881], ["Co", "2h", 0.5, 0.5, 0.2979]], "relaxed_in": "r²SCAN", "starting_structure": "a calculated one from the Alexandria database"}, "ground_state": {"method": "r²SCAN", "program": "dft", "energy_above_hull_meV_per_atom": 16, "magnetic_order": "antiferromagnetic", "kind_of_order_is_decided_in_this_method": false}, "notes_on_the_results": {"notes": ["In the calculated order, spins are opposed in all of the Co2–Co2 pairs at 2.78 Å and in none of the Co1–Co1 pairs at 3.12 Å. An element's sites are numbered as they come in the structure. The real crystal's pattern can be another.", "Spin–orbit coupling is added to the collinear state by second variation. In r²SCAN the spin moments within atomic spheres are Sc1 ±0.27, Sc2 ±0.38, Co1 ±1.17, Co2 ±1.40, Co3 ±1.22 μB. The magnetic atoms are taken to be those of Co1, Co2 and Co3.", "The spins lie in the plane at right angles to c. Along c they cost 0.0296 meV per magnetic atom more, so K = −0.154 MJ/m³, to within about 0.026 from the k-points and how they are summed.", "In meV per magnetic atom, the energy along a less that along c is made of −0.0115 from spin–orbit coupling in second variation with smearing, −0.0101 from removing the smearing and −0.0080 from the dipolar fields between the atoms (without a sample's shape). Half the change in each element's spin–orbit energy is Sc +0.0026, Ta −0.0344, Co +0.0283. That splits what two elements cause together equally between them, and would add up to the first part if second order were exact. Here the shares add up to −0.0034, which is far from it, so they are at best a rough guide to which element causes the anisotropy.", "Orbital moments are means over a site's atoms, projected on orthogonalised (Löwdin) atomic orbitals, in second variation, and positive where parallel to the atom's spin.", "The elements' parts nearly cancel, so second variation may be far off a self-consistent result.", "The dipolar part is summed over the spin density of the run without spin–orbit coupling. It leaves out each atom's field on itself, taking an atom to be all the points that lie nearest to it. With touching spheres as the atoms, it would be −0.0081 meV per magnetic atom, in place of −0.0080.", "In its projected form, r²SCAN sees the spin density only along the direction that is being tested, so a tilt of the spins away from that direction has no exchange field.", "By the DFT code's own check, second variation's spin–orbit part may be off even in sign, through terms of higher order in the coupling or too coarse a k-mesh.", "The finest k-mesh has 1,296 points. The directions' energies are summed on it by tetrahedra, which have no smearing but converge more slowly with the k-mesh. The density, the spin and orbital moments and the elements' shares have a Gaussian smearing of 0.1 eV. The PAW data and the cutoff, of 561 eV, are the defaults of the DFT code.", "The remaining notes are on the crystal's structure and ground state.", "The magnetic order is undecided, since the lowest states are too close to rank with confidence."]}, "run_times": {"this_property": ["r²SCAN single point (20 atoms, 162 k-points, spin-polarised): 1.7 min on 8 vCPUs (Intel Xeon).", "NumPy and SciPy, dipolar sum over the spin density: 19 s on 8 vCPUs (Intel Xeon).", "r²SCAN single point with force-theorem magnetic anisotropy, continued from the converged state, 2 runs (20 atoms, 162 k-points, spin-polarised): 6.0 min and 13 min (1,296-point k-mesh for the non-self-consistent bands) on 8 vCPUs (Intel Xeon).", "Together these used 2.9 vCPU-hours."]}}